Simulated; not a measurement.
{"title": "H₂O breaking the Si–Si back bond of (*Si)₃Si(OH), with a second H₂O as the proton's relay, on Si(111), with one H on each top Si atom", "sort": "cleavage of a back bond", "process": "chemical etching, by neutral molecules or atoms in a vacuum, with no ions, light or solvent", "equation": "(*Si)₃Si(OH) + H₂O(g) + H₂O(g) → (*Si)₂Si(OH)₂ + *SiH + H₂O(g)", "notation": "A star marks an atom that is bound to the rest of the solid, a dot a dangling bond, and (g) one molecule or atom in the gas.", "surface": "Si(111), with one H on each top Si atom. On the reacting Si atom, OH took the place of H.", "molecules": ["H₂O, water"], "series": [{"series": "A molecule breaks one of a surface atom's bonds (the etchant: H₂O; the surface: Si(111), with one H on each top Si atom; the site: 1; the bond: to *Si (a back bond); the atom's end groups: (OH); the atom's bonds to the solid: 3)", "what_changes": "the proton's relay", "here": "H₂O"}, {"series": "A molecule breaks one of a surface atom's bonds (the etchant: H₂O; the proton's relay: H₂O; the surface: Si(111), with one H on each top Si atom; the site: 1; the bond: to *Si (a back bond); the atom's bonds to the solid: 3)", "what_changes": "the atom's end groups", "here": "(OH)"}, {"series": "A molecule breaks one of a surface atom's bonds (the etchant: H₂O; the proton's relay: H₂O; the atom's end groups: (OH); the atom's bonds to the solid: 3; the kind of bond: one to the solid)", "what_changes": "the surface and its site, and where an atom has unlike bonds the one that breaks", "here": "Si(111), with one H on each top Si atom; site 1; (*Si)₃Si(OH); bond to *Si (a back bond)"}, {"series": "A molecule breaks one of a surface atom's bonds (the etchant: H₂O; the proton's relay: H₂O; the surface: Si(111), with one H on each top Si atom; the site: 1; the atom's end groups at first: (OH); the kind of bond: one to the solid; the earlier steps' gas: H₂O)", "what_changes": "the number of earlier steps on that atom", "here": "0, (*Si)₃Si(OH), bond to *Si (a back bond)"}], "method": {"slab": "The slab was cut from the bulk crystal, with 3 bilayers and an H-capped back. The lowest bilayer and its H are held. For this record DFT relaxed all but the 27 held atoms of the slab's 73 (Si₅₄H₁₈O), in a periodic cell of 11.53 by 11.53 Å at 120° (1.15 nm²) that is 27.5 Å high. The cell's sides and the held atoms' places were set beforehand, with our DFT code, another plane-wave PAW code.", "dft": "Plane-wave PAW DFT in VASP 6.6.1, with a cutoff of 500 eV, a 2×2 mesh of k-points shifted from Γ by 0.5 and 0.5 of a step, Gaussian smearing of 0.01 eV and a dipole correction. Each gas is one molecule in a box, at the same cutoff. The PAW datasets are VASP's H_GW, O_GW_new and Si, whose projectors are applied in real space on slabs. Structures were converged on r²SCAN+rVV10's own forces, to 0.03 eV/Å unless a doubt says otherwise, by our optimiser, in which a learned potential only chooses the next point. Each energy is then a single point from a fresh start, with its total moment held at a whole number. Where a closed shell on a slab had orbitals that polarise easily, or a narrow gap, a start with opposed moments was tried too, and a triplet if that won, if the gap was narrow or, in r²SCAN+rVV10, if one atom had filled and empty levels close together. A molecule with a small gap was tried at other total moments. Other methods began from r²SCAN+rVV10's moments, and on a slab kept an open shell's total. The lowest state is given, and that search can miss a lower one. The values in HSE06-D3(BJ), rev-vdW-DF2 and RPBE are such single points on r²SCAN+rVV10's structures, and not those methods' own minima or saddles. RPBE has no dispersion term, so can put a state that dispersion binds, as it does a large adsorbed molecule, far too high. Short launches in RPBE start each run, seed its spins, and print the charges of r²SCAN+rVV10's orbitals, which they then hold still. Their energies and forces, of which VASP can warn, aren't used. HSE06's exact exchange is on VASP's coarser grid (PRECFOCK = Fast), which by an estimate puts about 1% of such cases off by 0.02 to 0.05 eV, or over 10% of a small value.", "search": "Paths were searched with the potential PET-MAD (PET-MAD-S 1.6, learned from r²SCAN without spin), with D3(BJ) added. From 3 choices of reacting atoms it relaxed 174 poses with the bonds half made, tried to climb from 24 of them to saddles, and drove the bonds from 16 other starts, and found 20 paths, repeats included. 9 of the lowest paths were then tried in DFT. The record gives one that runs downhill from the gas if there is one, and otherwise the lowest, preferring those without side reactions. Each saddle has a negative curvature in DFT, and was followed down on both sides. A lower path, or another reaction altogether, may exist. Any barrier between the gas and the path's start wasn't searched for in DFT. Beside those counts, a second search from 40 new starts, with another learned potential, offered DFT two further paths. The lowest product was also sought by a second search, from new starts. Adsorbed forms were then sought again, by 234 relaxations on PET-MAD, this time also keeping those in which a proton passes to a base. DFT relaxed none of the new forms.", "clusters": "A value “on a cluster” is the slab's in HSE06-D3(BJ), plus the named method's less HSE06-D3(BJ)'s on H20O3Si7, which is cut from each structure around the reacting atoms, with H on its 13 cut bonds. A gas is its own cluster. Those runs are PySCF's, all-electron and scalar-relativistic (X2C), with density fitting and no counterpoise correction. The functionals are in x2c-TZVPPall with added diffuse functions, and the VV10 and rVV10 terms are evaluated on densities that were converged without them. CCSD(T) is on restricted Hartree–Fock orbitals in x2c-TZVPPall, with a frozen core, and without the empty natural orbitals that MP2 and HSE06 hardly fill. MP2 adds those orbitals and the step to x2c-QZVPPall with diffuse functions, without extrapolating. Whatever the cluster leaves out, such as most of a molecule's binding by dispersion, stays the hybrid's. As a test of the cut, the change from r²SCAN+rVV10 to HSE06-D3(BJ) in the barrier differs by 0.00 eV between cluster and slab, or 0% of that value. In six steps of deposition, ωB97M-V's values on a cluster lay a mean 0.07 eV (6%) from its values on the whole slab in our DFT code, mostly binding more, and 0.19 eV (25%) for one adsorption.", "zero_point_terms": "They are harmonic, from the vibrations of 17 atoms at and around the reacting bonds, with all the others held. DFT's are from central differences of 0.03 Å, which soften the turning of an X–H, so that a free H₂'s or HF's reads up to about 200i cm⁻¹. "}, "known_errors": ["Where 17 saddles from the same search were set against experiments, mostly for small molecules on silicon and metals, r²SCAN+rVV10's energy from the gas was off by 0.38 eV on average (70% of their mean size), and too low in 16. Against seven measured activation energies of eliminations from silanes, halodisilanes and germanes in the gas, r²SCAN+rVV10 with zero-point terms was off by 0.18 eV on average (8%), and missed our mark on the changes between like reactions (0.28 eV off, or about 100% of their mean size). On those molecules ωB97M-V (7%) and CCSD(T) (5%) met our marks. The highest step of one atom's removal didn't predict the measured activation energies of eight whole etches of Si and SiO₂, and missed our mark. Three of those, all by halogens or their atoms, had a stage for which no path to a stable product was found, and the other five were off by 0.8 eV on average (about 80%). These checks, and any counts of repeated searches, are from calculations in our DFT code, another code. The quickest 26 of 28 steps that were searched afresh in both codes had the same sort of outcome, though in one a search found only a part of the path. Their r²SCAN+rVV10 barriers and other energies differed by a mean 0.018 eV (under 2%), and by at most 0.05 eV but for two reaction energies (0.13 and 0.28 eV), whose searches probably found different products. The other 2 weren't compared.", "In a random 44 steps with a whole barrier, a harder search from another seed moved that by a mean 0.04 eV (3%), and lowered no highest saddle by over 0.05 eV, but in two it found only a barrier 0.3 or 0.5 eV (5 or 48%) higher. Of eight with a partial or stray path, it lowered one by 1.05 eV (75% of those barriers' mean). Of 11 with no barrier, it gave a saddle in one. ", "Energies are electronic ones, extrapolated to no smearing, with no zero-point, thermal or entropy terms and no spin–orbit coupling. They hold for this slab and coverage, and the slab's size wasn't varied for this case.", "A lower adsorbed form may still lie nearby. "], "reacting_bonds": {"mechanism_searched": "The reacting Si atom gains OH, and the Si atom from which it parts gains H. The proton goes by way of a second H₂O, which takes it and gives up one of its own.", "site_and_mechanism": "by a relay", "bonds_to_form": ["Si46–O74", "O77–H75", "Si45–H78"], "bonds_to_break": ["O74–H75", "O77–H78", "Si46–Si45"]}, "outcome": "One saddle was found on the path.", "values": [{"quantity": "barrier", "definition": "The energy of the saddle less that of the path's start.", "eV": {"r²SCAN+rVV10": 2.42, "CCSD(T) on a cluster": 2.82, "HSE06-D3(BJ)": 2.62, "rev-vdW-DF2": 2.36, "RPBE": 2.95, "ωB97M-V on a cluster": 2.66}, "agreement": "The slab's 3 methods with dispersion span 0.26 eV, or 11% of r²SCAN+rVV10's value.", "zero_point_term_to_add_eV": {"r²SCAN+rVV10": -0.12}}, {"quantity": "saddle's energy from the gas", "definition": "The energy of the saddle less that of the reactants apart. It's negative where the saddle lies below the gas's level.", "eV": {"r²SCAN+rVV10": 1.49, "CCSD(T) on a cluster": 2.06, "HSE06-D3(BJ)": 1.76, "rev-vdW-DF2": 1.5, "RPBE": 2.59, "ωB97M-V on a cluster": 1.86}, "agreement": "The slab's 3 methods with dispersion agree on the sign, and span 0.27 eV, or 18% of r²SCAN+rVV10's value. RPBE, without dispersion, has the same sign as r²SCAN+rVV10.", "zero_point_term_to_add_eV": {"r²SCAN+rVV10": 0.06}}, {"quantity": "reverse barrier", "definition": "The energy of the saddle less that of the path's end.", "eV": {"r²SCAN+rVV10": 1.87, "CCSD(T) on a cluster": 2.3, "HSE06-D3(BJ)": 1.97, "rev-vdW-DF2": 1.78, "RPBE": 2.1, "ωB97M-V on a cluster": 2.21}, "agreement": "The slab's 3 methods with dispersion span 0.19 eV, or 10% of r²SCAN+rVV10's value.", "zero_point_term_to_add_eV": {"r²SCAN+rVV10": -0.01}}, {"quantity": "adsorption energy", "definition": "The energy of the path's start less that of the reactants apart. It's negative where the gas binds, before it reacts. Only places near the reacting sites were searched.", "eV": {"r²SCAN+rVV10": -0.92, "CCSD(T) on a cluster": -0.77, "HSE06-D3(BJ)": -0.86, "rev-vdW-DF2": -0.86, "RPBE": -0.36, "ωB97M-V on a cluster": -0.81}, "agreement": "The slab's 3 methods with dispersion agree on the sign, and span 0.06 eV, or 7% of r²SCAN+rVV10's value. RPBE, without dispersion, has the same sign as r²SCAN+rVV10.", "zero_point_term_to_add_eV": {"r²SCAN+rVV10": 0.19}}, {"quantity": "reaction energy", "definition": "The energy of the products apart less that of the reactants apart. It's negative where the step releases energy. The surface after was relaxed from this path's end, and may not be in its lowest form.", "eV": {"r²SCAN+rVV10": -0.11, "CCSD(T) on a cluster": 0.0, "HSE06-D3(BJ)": 0.06, "rev-vdW-DF2": -0.01, "RPBE": 0.54, "ωB97M-V on a cluster": -0.1}, "agreement": "The slab's 3 methods with dispersion disagree on the sign, and span 0.17 eV, or 155% of r²SCAN+rVV10's value. RPBE, without dispersion, has the opposite sign to r²SCAN+rVV10.", "zero_point_term_to_add_eV": {"r²SCAN+rVV10": 0.01}}, {"quantity": "reaction energy to the lowest product found", "definition": "The same equation's energy, to the lowest product of a separate search over sites and conformers, which a learned potential proposed and DFT relaxed. No path to that product was calculated. This case's series take this value. Its route or site: by a relay. In it Si37 is bonded to H78, Si31, Si50 and Si49; Si46 is bonded to O74, O72, Si43 and Si45; O74 is bonded to H76 and Si46; H78 is bonded to Si37.", "eV": {"r²SCAN+rVV10": -0.19, "HSE06-D3(BJ)": -0.03, "rev-vdW-DF2": -0.1, "RPBE": 0.46}, "agreement": "The slab's 3 methods with dispersion agree on the sign, and span 0.16 eV, or 84% of r²SCAN+rVV10's value. RPBE, without dispersion, has the opposite sign to r²SCAN+rVV10."}, {"quantity": "reaction energy before anything leaves", "definition": "The energy of the path's end less that of the reactants apart.", "eV": {"r²SCAN+rVV10": -0.38, "CCSD(T) on a cluster": -0.24, "HSE06-D3(BJ)": -0.2, "rev-vdW-DF2": -0.27, "RPBE": 0.49, "ωB97M-V on a cluster": -0.35}, "agreement": "The slab's 3 methods with dispersion agree on the sign, and span 0.18 eV, or 47% of r²SCAN+rVV10's value. RPBE, without dispersion, has the opposite sign to r²SCAN+rVV10.", "zero_point_term_to_add_eV": {"r²SCAN+rVV10": 0.07}}, {"quantity": "desorption energy of what leaves", "definition": "The energy of the products apart less that of the path's end. It includes the surface's relaxation afterwards, and no barrier to it was searched for.", "eV": {"r²SCAN+rVV10": 0.27, "CCSD(T) on a cluster": 0.25, "HSE06-D3(BJ)": 0.26, "rev-vdW-DF2": 0.26, "RPBE": 0.05, "ωB97M-V on a cluster": 0.25}, "agreement": "The slab's 3 methods with dispersion agree on the sign, and span 0.01 eV, or 4% of r²SCAN+rVV10's value. RPBE, without dispersion, has the same sign as r²SCAN+rVV10.", "zero_point_term_to_add_eV": {"r²SCAN+rVV10": -0.06}}], "rate_constants": {"about": "log₁₀ of rates in s⁻¹ over one saddle at one site, by harmonic transition-state theory. Each takes its method's energies, and r²SCAN+rVV10's quantum vibrations of the atoms that the zero-point terms cover, with those under 50 cm⁻¹ raised to that. The spread is that of the methods with dispersion. It isn't the whole error, since tunnelling, other paths, anharmonic motion and the other atoms' entropy are left out. None is given where a barrier is too low for the theory, or from a molecule that the method binds by under 3kT. They haven't been checked against measurements, and aren't rates of growth or etching.", "tables": [{"of": "From the path's start over the saddle. The molecule can desorb instead, so this doesn't rank gases by how readily they react.", "rates": [{"celsius": 25, "log10_per_second": {"r²SCAN+rVV10": -27.7, "CCSD(T) on a cluster": -34.6, "HSE06-D3(BJ)": -31.2, "rev-vdW-DF2": -26.8, "RPBE": -36.7, "ωB97M-V on a cluster": -31.8}, "spread_in_decades": 7.8}, {"celsius": 250, "log10_per_second": {"r²SCAN+rVV10": -11.4, "CCSD(T) on a cluster": -15.3, "HSE06-D3(BJ)": -13.3, "rev-vdW-DF2": -10.8, "RPBE": -16.5, "ωB97M-V on a cluster": -13.7}, "spread_in_decades": 4.5}, {"celsius": 600, "log10_per_second": {"r²SCAN+rVV10": -2.7, "CCSD(T) on a cluster": -5.0, "HSE06-D3(BJ)": -3.8, "rev-vdW-DF2": -2.3, "RPBE": null, "ωB97M-V on a cluster": -4.1}, "spread_in_decades": 2.7}]}, {"of": "Backwards from the path's end over the saddle. The molecule can desorb instead, so this doesn't rank gases by how readily they react.", "rates": [{"celsius": 25, "log10_per_second": {"r²SCAN+rVV10": -20.4, "CCSD(T) on a cluster": -27.6, "HSE06-D3(BJ)": -22.0, "rev-vdW-DF2": -18.8, "RPBE": null, "ωB97M-V on a cluster": -26.1}, "spread_in_decades": 8.8}, {"celsius": 250, "log10_per_second": {"r²SCAN+rVV10": -7.3, "CCSD(T) on a cluster": -11.4, "HSE06-D3(BJ)": -8.2, "rev-vdW-DF2": -6.4, "RPBE": null, "ωB97M-V on a cluster": -10.5}, "spread_in_decades": 5.0}]}]}, "states": {"about": "All of these are r²SCAN+rVV10's, unless a key names another method. An atom's number is its place in the cell, and a bonded neighbour is any atom within about 1.3 times the sum of the covalent radii, which at a saddle can be a mere contact. Energies count from the surface before the step, with any arriving gas far away. An imaginary wavenumber is from DFT's curvature along a direction that the optimiser's model gave, so its size is roughly a lower limit. Stiff vibrations are the harmonic ones above 1300 cm⁻¹, of the atoms around the reacting bonds alone. A slab's gap and edges are those of the whole thin slab at its k-points, surface states and underside included, so they aren't the material's own. Those points omit Γ, so they can overstate even the slab's gap, and serve only to compare states. Where a molecule has no bound empty level, its LUMO is a state of its box. The dipole is the whole cell's, and is positive where its positive end is on top. Bader's charges are left out where their basins were doubtful, and on a slab with covalent bonds between like atoms, where their signs can mislead. Hirshfeld's are on another scale, and are usually several times smaller. ", "in_order": [{"state": "the surface before the step", "is": "a minimum", "lengths_Å": {"Si46–Si45": 2.34}, "stiff_vibrations_per_cm": [2149, 2152, 3812], "bonded_neighbours_Å": {"Si45": "Si46 2.34, Si54 2.35, Si48 2.35, Si30 2.35", "Si46": "O72 1.66, Si45 2.34, Si37 2.35, Si43 2.35"}, "hirshfeld_charges_e": {"Si45": 0.0, "Si46": 0.16}, "gap_eV": {"r²SCAN+rVV10": 1.42, "HSE06-D3(BJ)": 1.84}, "band_edges_from_the_vacuum_eV": {"r²SCAN+rVV10": {"highest_filled": -4.98, "lowest_empty": -3.56}, "HSE06-D3(BJ)": {"highest_filled": -5.22, "lowest_empty": -3.37}}, "dipole_e_Å": 0.04}, {"state": "the first arriving gas", "is": "a molecule of H₂O", "lengths_Å": {"O74–H75": 0.96}, "stiff_vibrations_per_cm": [1629, 3778, 3882], "bonded_neighbours_Å": {"O74": "H75 0.96, H76 0.96", "H75": "O74 0.96"}, "hirshfeld_charges_e": {"O74": -0.31, "H75": 0.15}, "homo_lumo_gap_eV": {"r²SCAN+rVV10": 7.19, "HSE06-D3(BJ)": 7.95}}, {"state": "the second arriving gas", "is": "a molecule of H₂O", "lengths_Å": {"O77–H78": 0.96}, "stiff_vibrations_per_cm": [1629, 3778, 3882], "bonded_neighbours_Å": {"O77": "H78 0.96, H79 0.96", "H78": "O77 0.96"}, "hirshfeld_charges_e": {"O77": -0.31, "H78": 0.15}, "homo_lumo_gap_eV": {"r²SCAN+rVV10": 7.19, "HSE06-D3(BJ)": 7.95}}, {"state": "the path's start", "is": "a minimum", "energy_eV": -0.92, "lengths_Å": {"Si46–O74": 3.82, "O77–H75": 1.84, "Si45–H78": 4.23, "O74–H75": 0.98, "O77–H78": 0.96, "Si46–Si45": 2.36}, "bonded_neighbours_Å": {"Si45": "Si54 2.35, Si48 2.35, Si30 2.35, Si46 2.36", "Si46": "O72 1.65, Si37 2.34, Si43 2.35, Si45 2.36", "O74": "H76 0.96, H75 0.98", "H75": "O74 0.98", "O77": "H78 0.96, H79 0.97", "H78": "O77 0.96"}, "hirshfeld_charges_e": {"Si45": -0.01, "Si46": 0.16, "O74": -0.25, "H75": 0.12, "O77": -0.26, "H78": 0.15}, "gap_eV": {"r²SCAN+rVV10": 1.42, "HSE06-D3(BJ)": 1.84}, "dipole_e_Å": -0.21}, {"state": "the saddle", "is": "a saddle", "energy_eV": 1.49, "lengths_Å": {"Si46–O74": 1.75, "O77–H75": 1.01, "Si45–H78": 1.88, "O74–H75": 1.61, "O77–H78": 1.28, "Si46–Si45": 2.83}, "angles_deg": {"H75–O74–Si46": 92, "Si45–Si46–O74": 83, "O74–H75–O77": 143, "H78–O77–H75": 93, "O77–H78–Si45": 161, "Si46–Si45–H78": 54}, "imaginary_wavenumber_per_cm": 1172, "stiff_vibrations_per_cm": [1382, 1561, 2089, 2163, 2920, 3569, 3706, 3757], "bonded_neighbours_Å": {"Si45": "H78 1.88, Si54 2.36, Si48 2.36, Si30 2.39, Si46 2.83", "Si46": "O72 1.70, O74 1.75, Si43 2.32, Si37 2.44, Si45 2.83", "O74": "H76 0.97, Si46 1.75", "H75": "O77 1.01", "O77": "H79 0.98, H75 1.01", "H78": "Si45 1.88"}, "hirshfeld_charges_e": {"Si45": -0.03, "Si46": 0.21, "O74": -0.26, "H75": 0.14, "O77": -0.13, "H78": 0.05}, "gap_eV": {"r²SCAN+rVV10": 1.34, "HSE06-D3(BJ)": 1.75}, "dipole_e_Å": 0.24}, {"state": "the path's end", "is": "a minimum", "energy_eV": -0.38, "lengths_Å": {"Si46–O74": 1.67, "O77–H75": 0.97, "Si45–H78": 1.5, "O74–H75": 1.92, "O77–H78": 4.58, "Si46–Si45": 3.4}, "stiff_vibrations_per_cm": [1648, 2100, 2115, 2174, 3632, 3729, 3797, 3835], "bonded_neighbours_Å": {"Si45": "H78 1.50, Si30 2.30, Si48 2.33, Si54 2.34", "Si46": "O72 1.66, O74 1.67, Si43 2.37, Si37 2.38", "O74": "H76 0.96, Si46 1.67", "H75": "O77 0.97", "O77": "H79 0.96, H75 0.97", "H78": "Si45 1.50"}, "hirshfeld_charges_e": {"Si45": 0.05, "Si46": 0.29, "O74": -0.26, "H75": 0.1, "O77": -0.31, "H78": -0.09}, "gap_eV": {"r²SCAN+rVV10": 1.48, "HSE06-D3(BJ)": 1.91}, "dipole_e_Å": 0.02}, {"state": "the surface after the step", "is": "a minimum", "lengths_Å": {"Si46–O74": 1.65, "Si45–H78": 1.49, "Si46–Si45": 3.4}, "stiff_vibrations_per_cm": [2110, 2121, 2152, 3774, 3805], "bonded_neighbours_Å": {"Si45": "H78 1.49, Si30 2.30, Si48 2.33, Si54 2.33", "Si46": "O74 1.65, O72 1.66, Si43 2.38, Si37 2.39", "O74": "H76 0.96, Si46 1.65", "H78": "Si45 1.49"}, "hirshfeld_charges_e": {"Si45": 0.05, "Si46": 0.29, "O74": -0.29, "H78": -0.09}, "gap_eV": {"r²SCAN+rVV10": 1.48, "HSE06-D3(BJ)": 1.9}, "band_edges_from_the_vacuum_eV": {"r²SCAN+rVV10": {"highest_filled": -5.02, "lowest_empty": -3.54}, "HSE06-D3(BJ)": {"highest_filled": -5.28, "lowest_empty": -3.38}}, "dipole_e_Å": 0.04}, {"state": "the leaving gas", "is": "a molecule of H₂O", "lengths_Å": {"O77–H75": 0.96}, "stiff_vibrations_per_cm": [1636, 3781, 3885], "bonded_neighbours_Å": {"H75": "O77 0.96", "O77": "H79 0.96, H75 0.96"}, "hirshfeld_charges_e": {"H75": 0.15, "O77": -0.31}, "homo_lumo_gap_eV": {"r²SCAN+rVV10": 7.2, "HSE06-D3(BJ)": 7.96}}]}, "structures": {"about": "Positions in Å of the reacting groups and the atoms that hold them, with the vacuum along +z. The minima and saddles are r²SCAN+rVV10's. The slab is periodic in its plane, so two bonded atoms may be printed a cell apart.", "the path's start": "Si30 3.85 2.22 11.41; Si37 5.77 5.55 13.76; Si43 1.93 5.55 13.77; Si45 3.85 2.24 13.77; Si46 3.86 4.45 14.57; Si48 5.77 1.11 14.50; Si54 1.93 1.11 14.52; O72 3.94 4.50 16.21; O74 2.00 3.63 17.80; H75 2.65 2.97 18.11; H76 1.26 3.14 17.44; O77 4.40 2.41 18.15; H78 4.71 1.55 17.85; H79 4.66 3.04 17.46", "the saddle": "Si30 3.89 2.26 11.49; Si37 5.67 5.55 13.83; Si43 1.82 5.56 13.73; Si45 3.93 2.29 13.88; Si46 3.64 4.88 14.99; Si48 5.79 0.95 14.45; Si54 1.98 1.12 14.50; O72 4.06 6.08 16.11; O74 2.94 3.99 16.33; H75 4.39 3.52 16.87; H76 2.41 3.21 16.10; O77 5.27 3.13 16.57; H78 4.87 2.97 15.36; H79 5.96 3.83 16.57", "the path's end": "Si30 3.84 2.15 11.27; Si37 5.77 5.62 13.90; Si43 1.92 5.62 13.86; Si45 3.86 2.12 13.57; Si46 3.82 5.11 15.18; Si48 5.76 1.15 14.50; Si54 1.93 1.16 14.46; O72 3.96 6.32 16.31; O74 3.69 3.83 16.25; H75 5.21 3.39 17.34; H76 3.29 3.00 15.96; O77 6.02 3.09 17.78; H78 3.86 3.60 13.78; H79 6.22 3.76 18.43"}, "run_times": ["relaxations with the learned potential PET-MAD and D3(BJ) (73 atoms): 47 s on 8 vCPUs (AMD EPYC).", "search for the step's paths with the learned potential PET-MAD and D3(BJ) (79 atoms): 5,053 s on 16 vCPUs (AMD EPYC).", "starts for a second search with the learned potential PET-MAD and D3(BJ) (79 atoms): 116 s on 8 vCPUs (Intel Xeon).", "searches for saddles and their ends with a learned potential, and not DFT (79 atoms): 211 s on one shared H100.", "single points on a second search's paths with the learned potential PET-MAD and D3(BJ) (79 atoms): 88 s on 4 vCPUs (AMD EPYC).", "search for the lowest product with the learned potential PET-MAD and D3(BJ), 2 runs (76 to 79 atoms): 329 to 335 s each on 16 vCPUs (AMD EPYC).", "first guesses at the step's saddles with the learned potential PET-MAD and D3(BJ) (76 atoms): 257 s on 16 vCPUs (AMD EPYC).", "relaxations with a learned potential, and not DFT (76 atoms): 57 s on one shared H100.", "checks of the proposed structures with the learned potential PET-MAD and D3(BJ) (76 atoms): 24 s on 8 vCPUs (AMD EPYC).", "search for adsorbed complexes with the learned potential PET-MAD and D3(BJ), 2 runs (79 atoms): 439 to 1,078 s each on 16 vCPUs (AMD EPYC, Intel Xeon).", "single points of a molecule or a capped cluster in HSE06-D3(BJ), ωB97M-V, r²SCAN+rVV10, in a triple-zeta basis, in PySCF, 4 runs (3 to 27 atoms): 8 to 262 s each on 8 vCPUs (AMD EPYC, Intel Xeon).", "CCSD(T) of a molecule or a capped cluster in a triple-zeta basis, with MP2 in a quadruple-zeta one, in PySCF, 4 runs (24 to 30 atoms): 792 to 3,685 s each on 16 vCPUs (AMD EPYC).", "CCSD(T) of a molecule or a capped cluster in a triple-zeta basis, with MP2 in a quadruple-zeta one, in PySCF, 2 runs (3 atoms): 6 s each on 8 vCPUs (AMD EPYC, Intel Xeon).", "single points of a molecule or a capped cluster in HSE06-D3(BJ), ωB97M-V, r²SCAN+rVV10, in a triple-zeta basis, in PySCF, 3 runs (30 atoms): 220 to 303 s each on 16 vCPUs (AMD EPYC).", "CCSD(T) of a molecule or a capped cluster in a triple-zeta basis, with MP2 in a quadruple-zeta one, in PySCF, in which at least one calculation stopped for want of memory (30 atoms): 112 s on 16 vCPUs (AMD EPYC).", "CCSD(T) of a molecule or a capped cluster in a triple-zeta basis, with MP2 in a quadruple-zeta one, in PySCF (30 atoms): 1,871 s on 32 vCPUs (AMD EPYC)."]}